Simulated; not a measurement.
{"formula": "Sc2Ni2Al", "space_group": "Immm", "property": "plasma frequency and Fermi velocity", "method": {"name": "r²SCAN", "program": "The DFT code and BoltzTraP2 26.3.1", "known_error": "In our tests on 28 metals, its plasma frequencies missed the measured ones by 13% in the median and were mostly too high, most of all in the magnets Fe and FeSn, at 1.7 and 2.6 times the measured."}, "notes": ["BoltzTraP2 interpolated the bands from 1024 irreducible k-points. The sums over the Fermi surface are at 300 K, without spin–orbit coupling. The plasma frequency is Drude's, unscreened. All electrons are taken to have one mean free path λ, which isn't calculated. Correlations that make electrons heavier are left out."], "structure": {"cell": {"a": 4.1, "b": 5.144, "c": 7.582}, "sites": [["Sc", "4i", 0, 0, 0.2963], ["Ni", "4g", 0, 0.269, 0], ["Al", "2b", 0, 0.5, 0.5]], "relaxed_in": "r²SCAN", "starting_structure": "a calculated one from the Open Quantum Materials Database"}, "values": {"plasma_frequency_eV": 4.08, "rms_fermi_velocity_1e5_m_per_s": 4.1, "resistivity_times_mean_free_path_1e-16_ohm_m2": 13.2, "lowest_plasma_frequency_eV": 2.26, "highest_plasma_frequency_eV": 5.41, "resistivity_times_mean_free_path_along_best_axis_1e-16_ohm_m2": 8.78, "resistivity_times_mean_free_path_along_worst_axis_1e-16_ohm_m2": 37.2}, "ground_state": {"method": "r²SCAN", "program": "dft", "energy_above_hull_meV_per_atom": 0, "magnetic_order": "none"}, "notes_on_the_results": {"notes": ["The plasma frequency is 5.41 eV along a, 3.94 along c and 2.26 along b, with a root mean square of 4.08. On their own k-mesh, these sums have 0.61 states per eV and atom at the Fermi level.", "The resistivity times λ is 8.78 × 10⁻¹⁶ Ω m² along a, 11.6 along c and 37.2 along b, with a harmonic mean of 13.2."]}, "run_times": {"this_property": ["r²SCAN single point with band energies, 4 runs (5 atoms, 576 k-points): from 10 s (bands at 152 k-points) to 17 s (bands at 320 k-points) on 4 vCPUs (AMD EPYC), summing to 59 s.", "r²SCAN single point with band energies (5 atoms, 576 k-points, bands at 1,024 k-points): 12 s on 16 vCPUs (AMD EPYC).", "BoltzTraP2, band interpolation and Boltzmann transport, 3 runs (5 atoms): from 5 s (4 bands, 152 irreducible k-points) to 10 s (5 bands, 1,024 irreducible k-points) on 4 vCPUs (AMD EPYC), summing to 21 s.", "Together these used 8.5 vCPU-minutes."]}}